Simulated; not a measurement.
{"formula": "Y5MgCo2", "space_group": "Immm", "property": "magnetic ground state among collinear orders", "method": {"name": "r²SCAN", "program": "dft", "known_error": "On metals of V to Ni other than oxides and halides in our tests, it told rightly whether a magnet has a net moment or is an antiferromagnet in 82 of 96, made strong magnets' net moments 14% too large on average, and gave moments to 13 of 22 that have no magnetic order. Its competing phases and elements may have used any of our builds. Put on one zero, their energies agreed within 0.13 meV per atom in nine of ten, but about one magnetic run in fifty ended in another state."}, "notes": ["The moments are spins alone, and a site's is that within a sphere whose radius is about 0.4 of its atom's shortest bond.", "A label such as Y2 counts that element's sites, in the structure's order.", "r²SCAN puts the magnetic metals Cr, Fe and Co too low in energy beside many of their compounds, so one that has been made can seem unstable, most of all where that element is among its competing phases.", "Plain r²SCAN's moments in the antiferromagnetic metals that we tested were about right where the measured ones are large, but 1 to 2 μB too high where those are about 2 μB or less. Plain r²SCAN also gives moments, small or large, to many metals that have no magnetic order."], "caution": "Some of these results are doubtful; see the notes after them.", "structure": {"cell": {"a": 3.924, "b": 7.192, "c": 14.911}, "sites": [["Y", "2a", 0, 0, 0], ["Y", "8l", 0, 0.2498, 0.3449], ["Mg", "2d", 0.5, 0, 0.5], ["Co", "4i", 0, 0, 0.1886]], "relaxed_in": "r²SCAN", "starting_structure": "a calculated one from the Alexandria database"}, "values": {"magnetic_order": "antiferromagnetic", "kind_of_order_is_decided_in_this_method": false, "net_moment_μB_per_formula_unit": 0.0, "site_moments_μB": {"Y2": [0.04, -0.04], "Co": [0.66, -0.66]}, "list_of_orders": [{"order": "the ground state's order (spins opposed in all of the Co–Co pairs at 3.91 Å, all at 5.65 Å, half at 7.11 Å and all at 7.14 Å)", "energy_meV_per_magnetic_atom": -2.1}, {"order": "spins opposed in all of the Co–Co pairs at 3.91 Å, none at 5.65 Å, half at 7.11 Å and none at 7.14 Å (0.5 μB on Co)", "energy_meV_per_magnetic_atom": -1.7}, {"order": "spins opposed in all of the Co–Co pairs at 3.91 Å, none at 5.65 Å, half at 7.11 Å and all at 7.14 Å (0.5 μB on Co)", "energy_meV_per_magnetic_atom": -0.5}, {"order": "spins opposed in all of the Co–Co pairs at 3.91 Å, all at 5.65 Å, half at 7.11 Å and half at 7.14 Å (0.4 μB on Co)", "energy_meV_per_magnetic_atom": -0.1}, {"order": "parallel spins (0.2 μB on Co)", "energy_meV_per_magnetic_atom": 0}]}, "ground_state": {"method": "r²SCAN", "program": "dft", "energy_above_hull_meV_per_atom": 147}, "notes_on_the_results": {"notes": ["By their coarse meshes of k-points, the list's energies can be several meV off.", "The magnetic order is undecided, since the lowest states are too close to rank with confidence. The values are for one of them. Spins are opposed in all of the Co–Co pairs at 3.92 Å and in half at 4.49 Å. DFT often gives a metal weak moments that the real one lacks, so this one's may not be real.", "This is the lowest state found from 12 collinear starts. The list's distances and energies, per Co, are from rougher runs with fewer k-points, on the structure relaxed from parallel spins. With the two compared states relaxed and with the full k-points, this state lies 2.1 meV per Co below parallel spins. The list leaves out further states, from +0.7 up."]}}